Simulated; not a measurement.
{"formula": "GeS2", "space_group": "P2_1/c", "property": "relaxed structure and ground state", "method": {"name": "revPBE+D3", "program": "dft", "in_general": "The crystal is relaxed with density functional theory in a plane-wave PAW code, using revPBE+D3, with spin. That is revPBE, a GGA functional, with the D3(BJ) correction for dispersion forces. DFT starts from a learned potential's guess (PET-MAD or PET-OMat) where that lies near the starting structure, and from the starting structure too where the guess goes far. A few collinear magnetic orders are tried wherever a moment survives, and the relaxation keeps the starting symmetry unless such an order lowers it. All this is at 0 K, for perfectly ordered crystals, without zero-point energy, spin–orbit coupling or a Hubbard U."}, "values": {"volume_Å3_per_atom": 24.28, "density_g_per_cm3": 3.12, "formation_energy_eV_per_atom": -0.337, "band_gap_eV": 2.26, "least_direct_gap_eV": 2.28, "magnetic_order": "none"}, "structure": {"cell": {"a": 6.647, "b": 16.001, "c": 10.959, "beta": 90.99}, "sites": [["Ge", "4e", 0.1486, 0.1516, 0.276], ["Ge", "4e", 0.1903, 0.6934, 0.7751], ["Ge", "4e", 0.3135, 0.1485, 0.7192], ["Ge", "4e", 0.348, 0.5023, 0.698], ["S", "4e", 0.056, 0.1694, 0.5923], ["S", "4e", 0.1857, 0.6733, 0.2152], ["S", "4e", 0.1901, 0.6123, 0.6092], ["S", "4e", 0.2208, 0.0338, 0.38], ["S", "4e", 0.2698, 0.1139, 0.0937], ["S", "4e", 0.3246, 0.2444, 0.8659], ["S", "4e", 0.3164, 0.0213, 0.8051], ["S", "4e", 0.4324, 0.6609, 0.9101]], "relaxed_in": "revPBE+D3", "starting_structure": "a measured one from the Crystallography Open Database", "before_relaxation": {"space_group": "P2_1/c", "cell": {"a": 6.72, "b": 16.101, "c": 11.436, "beta": 90.88}, "sites": [["Ge", "4e", 0.157, 0.1531, 0.2787], ["Ge", "4e", 0.1734, 0.6927, 0.7777], ["Ge", "4e", 0.3286, 0.1514, 0.7202], ["Ge", "4e", 0.3396, 0.5026, 0.7057], ["S", "4e", 0.0728, 0.1681, 0.6], ["S", "4e", 0.1687, 0.6773, 0.2141], ["S", "4e", 0.1767, 0.6091, 0.6236], ["S", "4e", 0.221, 0.037, 0.3774], ["S", "4e", 0.2708, 0.1126, 0.1067], ["S", "4e", 0.3274, 0.2436, 0.8631], ["S", "4e", 0.3339, 0.0255, 0.7989], ["S", "4e", 0.4211, 0.6684, 0.902]]}}, "measured": ["Measured at an unlisted temperature: a = 6.720 Å, b = 16.101 Å, c = 11.436 Å and β = 90.88° (Dittmar and Schäfer, Acta Crystallographica B 31, 2060, 1975; COD 2106673). The relaxed volume is 5.8% smaller. In the measured cell, the relaxed fractional coordinates put every atom within 0.20 Å of its measured place."], "notes_on_the_results": {"notes": ["Relaxed GeS₂: space group P2_1/c, 48 atoms in the primitive cell, 24.28 Å³ per atom, 3.12 g/cm³", "Neighbours: Ge1, Ge2, Ge3 and Ge4 have 4 S at 2.21 to 2.26 Å [GeS₄ tetrahedron, angles 93 to 117°]. S1, S2, S3, S4, S5, S6, S7 and S8 have 2 Ge at 2.21 to 2.26 Å (81 to 101° apart). The shortest Ge–Ge distance is 2.93 Å.", "The strongest bonds, judged by their lengths, form layers, and the shortest contact between those is S–S at 3.28 Å.", "DFT ends in this structure both from the starting structure and from a learned potential's guess.", "Formation energy: −0.337 eV per atom, from Ge (space group Fd-3m) and orthorhombic S₈ (space group Fddd).", "Magnetism: no moments survive from a start with parallel spins.", "Band gap (revPBE+D3): 2.26 eV, indirect, from Γ to a point near k = (0.01, 0, 0.37). At their nearest, the two edges' k-points lie 0.21 Å⁻¹ apart. The least direct gap is 2.28 eV, at a point near k = (0, 0, 0.33). Here k is in the reciprocal axes of the conventional cell."]}, "run_times": {"this_calculation": ["The learned potential PET-MAD, first guess at the structure, which DFT may not use (48 atoms): 14 s on 4 vCPUs (Intel Xeon).", "revPBE+D3 single point, 2 runs (48 atoms, 8 k-points, spin-polarised): 13 to 19 s each on 16 vCPUs (AMD EPYC).", "revPBE+D3 relaxation, 5 runs (48 atoms): from 8 s (6 k-points, 4 steps) to 32 s (8 k-points, 8 steps) on 16 vCPUs, summing to 1.8 min.", "revPBE+D3 single point with band energies, 2 runs (48 atoms, 12 k-points): 17 s (bands at 16 k-points) and 29 s (bands at 35 k-points) on 16 vCPUs (AMD EPYC).", "s-dftd3, D3 dispersion energies at several volumes (48 atoms): 1 s on 4 vCPUs (AMD EPYC).", "Together these used 51 vCPU-minutes."]}}